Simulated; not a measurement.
{"formula": "Ti2Pt2InBi", "space_group": "I-42d", "property": "Bader charges", "method": {"name": "r²SCAN, with Bader's analysis of the density", "program": "our DFT code", "known_error": "In our tests on over 100 crystals, our DFT code's and VASP's mean charges of an element differed by 0.01 e in the median, and by about 0.3 e at most, in perchlorates, where our DFT code's match a calculation with all the electrons."}, "notes": ["A Bader charge is not an oxidation state: in a salt it's usually smaller, and in an alloy it also counts how the atoms share the space.", "Our own script averages the atoms' charges, and gives any maximum of the density on a bond between two like atoms of a non-metal or metalloid to those atoms.", "The values leave out spin–orbit coupling.", "The remaining notes are on the crystal's structure and ground state.", "In an intermetallic compound, boride, carbide or silicide of a transition metal, the gap in r²SCAN can be too wide as well as too narrow."], "structure": {"cell": {"a": 6.258, "c": 12.563}, "sites": [["Ti", "8c", 0, 0, 0.2436], ["Pt", "8d", 0.2442, 0.25, 0.125], ["In", "4a", 0, 0, 0], ["Bi", "4b", 0, 0, 0.5]], "relaxed_in": "r²SCAN", "starting_structure": "a calculated one from the Open Quantum Materials Database"}, "values": {"mean_charges_e": {"Ti": 1.52, "Pt": -1.77, "In": 0.41, "Bi": 0.1}, "mean_basin_volumes_Å3": {"Ti": 11.6, "Pt": 27.0, "In": 20.1, "Bi": 25.7}}, "ground_state": {"method": "r²SCAN", "program": "our DFT code", "energy_above_hull_meV_per_atom": 0, "magnetic_order": "none"}, "run_times": {"this_property": ["Our DFT code, r²SCAN single point with Bader charges (12 atoms, 147 k-points): 34 s on 4 vCPUs (AMD EPYC)."]}}